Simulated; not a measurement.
{"formula": "In2GaBi", "space_group": "P2_1/m", "property": "orbital make-up of the electronic states", "method": {"name": "r²SCAN+rVV10, with Löwdin's projections of the states", "program": "our DFT code", "known_error": "In our tests on 61 crystals, our DFT code and VASP agreed within 0.05 eV on a centre and 1 point on a share nine times in ten, but another choice of orbitals often changes a share by 10 to 60% of itself, and typically moves a centre by 0.1 eV, or by 0.3 for an early metal's d and 0.7 for a metal's p."}, "notes": ["Our DFT code projects the states on free atoms' orbitals, made orthogonal by Löwdin's method, and our own script averages over energy, so counts and shares are approximate.", "A shell's centre is the mean energy of the middle 80% of its filled states, over all its element's atoms, and its marks are the means around their 10% and 90% points. Its count includes its share of the bonds, so a formally empty shell has one too.", "Energies are from the Fermi level, and states are counted down to −17 eV. A shell may have gaps between its marks, so its centre is a mean and needn't be a level. Weight in a distant band can pull a mark far out, and the centre too.", "Densities of states are of both spins, and are converged to about 5%, except beside narrow peaks and in dips. Those at the Fermi level are averaged over about 0.1 eV, so beside a steep edge they take in its tail.", "The rest of the states lies in shells that aren't named, such as most elements' outer s, or in no orbital, as between the atoms.", "These states are calculated without spin–orbit coupling, which would split Bi 6p and In 5p."], "structure": {"cell": {"a": 4.342, "b": 9.453, "c": 5.402, "beta": 110.32}, "sites": [["In", "4f", 0.1689, 0.0549, 0.2861], ["Ga", "2e", 0.8152, 0.25, 0.5445], ["Bi", "2e", 0.489, 0.25, 0.9466]], "relaxed_in": "r²SCAN+rVV10", "starting_structure": "a calculated one from the Alexandria database"}, "values": {"filled_shells": {"In 5s": {"electrons_per_atom": 1.3, "centre_eV": -4.62, "lower_mark_eV": -8.0, "upper_mark_eV": -1.0}, "In 5p": {"electrons_per_atom": 1.6, "centre_eV": -3.72, "lower_mark_eV": null, "upper_mark_eV": -0.6}, "Ga 4s": {"electrons_per_atom": 1.3, "centre_eV": -5.54, "lower_mark_eV": -9.3, "upper_mark_eV": -1.3}, "Ga 4p": {"electrons_per_atom": 2.0, "centre_eV": -3.85, "lower_mark_eV": null, "upper_mark_eV": -0.7}, "Bi 6s": {"electrons_per_atom": 1.8, "centre_eV": -10.59, "lower_mark_eV": -12.0, "upper_mark_eV": -4.3}, "Bi 6p": {"electrons_per_atom": 3.0, "centre_eV": -2.78, "lower_mark_eV": -7.0, "upper_mark_eV": -0.6}}, "states_at_the_fermi_level_per_eV_per_atom": 0.42, "mean_states_per_eV_per_atom_in_ranges_from_the_fermi_level": {"−1.5 to 0 eV": 0.47, "−0.3 to 0 eV": 0.42, "0 to 0.3 eV": 0.45, "0 to 1.5 eV": 0.46}, "shares_at_the_fermi_level_percent": {"In 5p": 31, "Bi 6p": 28, "Ga 4p": 18, "In 5s": 14, "Ga 4s": 5, "Bi 6s": 2, "the rest": 3}, "states_at_the_fermi_level_per_eV_per_atom_of_its_element": {"In 5s": 0.12, "In 5p": 0.26, "Ga 4s": 0.088, "Ga 4p": 0.3, "Bi 6s": 0.039, "Bi 6p": 0.48}}, "ground_state": {"method": "r²SCAN+rVV10", "program": "our DFT code", "energy_above_hull_meV_per_atom": 101, "magnetic_order": "none"}, "notes_on_the_results": {"notes": ["Part of In 5p lies far down, among the s bands, which pull its lower mark down to −9.8 eV, so that isn't given as a value.", "Part of Ga 4p lies far down, among the s bands, which pull its lower mark down to −9.9 eV, so that isn't given as a value.", "Within 1.5 eV of the Fermi level the density of states, per eV and atom and averaged over about 0.1 eV, is highest (0.53) at +1.40 eV. Within 1.5 eV of the Fermi level it is lowest (0.40) at +0.40 eV."]}, "run_times": {"this_property": ["Our DFT code, r²SCAN+rVV10 single point with density of states (8 atoms, 252 k-points, 1,456-point k-mesh for the density of states): 65 s on 16 vCPUs (Intel Xeon)."]}}